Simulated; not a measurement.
{"formula": "Zr7Sn", "space_group": "Fm-3m", "property": "plasma frequency and Fermi velocity", "method": {"name": "r²SCAN", "program": "The DFT code and BoltzTraP2 26.3.1", "known_error": "In our tests on 28 metals, its plasma frequencies missed the measured ones by 13% in the median and were mostly too high, most of all in the magnets Fe and FeSn, at 1.7 and 2.6 times the measured."}, "notes": ["BoltzTraP2 interpolated the bands from 680 irreducible k-points. The sums over the Fermi surface are at 300 K, without spin–orbit coupling. The plasma frequency is Drude's, unscreened. All electrons are taken to have one mean free path λ, which isn't calculated. Correlations that make electrons heavier are left out."], "values": {"plasma_frequency_eV": 4.24, "rms_fermi_velocity_1e5_m_per_s": 3.44, "resistivity_times_mean_free_path_1e-16_ohm_m2": 10.4}, "structure": {"cell": {"a": 9}, "sites": [["Zr", "4a", 0, 0, 0], ["Zr", "24d", 0, 0.25, 0.25], ["Sn", "4b", 0.5, 0.5, 0.5]], "relaxed_in": "r²SCAN", "starting_structure": "a calculated one from the Alexandria database"}, "ground_state": {"method": "r²SCAN", "program": "dft", "energy_above_hull_meV_per_atom": 64, "magnetic_order": "none"}, "notes_on_the_results": {"notes": ["On their own k-mesh, these sums have 1.32 states per eV and atom at the Fermi level."]}, "run_times": {"this_property": ["r²SCAN single point with band energies, 3 runs (8 atoms, 6×6×6 k-mesh): from 6 s (bands at 22 k-points) to 12 s (bands at 120 k-points) on 4 vCPUs (AMD EPYC), summing to 25 s.", "r²SCAN single point with band energies, 6 runs (8 atoms, 6×6×6 k-mesh): from 10 s (bands at 286 k-points) to 13 s (bands at 680 k-points) on 16 vCPUs (AMD EPYC), summing to 69 s.", "BoltzTraP2, band interpolation and Boltzmann transport, 5 runs (8 atoms, 8 bands): from 5 s (22 irreducible k-points) to 12 s (680 irreducible k-points) on 4 vCPUs (AMD EPYC), summing to 35 s.", "Together these used 22 vCPU-minutes."]}}